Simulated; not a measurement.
{"material": "Fddd TiSi₂(111) on Fm-3m TaN(100)", "family": "joints between two conductors", "design": {"substrate": "TaN Fm-3m", "film": "TiSi2", "fit": 1}, "method": "One abrupt interface between two stoichiometric slabs in vacuum, at 0 K, with the film strained to the substrate. Indices are on the axes of each space group's standard setting. Each crystal was relaxed beforehand in r²SCAN+rVV10 in VASP. The learned potential PET-MAD ranked its faces and endings, and with D3 chose the arrangement, and but for magnetic metals and some other magnets set the film's thinning and inner displacements and each slab's far face, which DFT holds as they are. r²SCAN+rVV10 in our DFT code (PAW, 480 eV, dipole correction) relaxed up to 6 Å on each side of the interface, and the same atoms of each slab alone, for up to three pairs of endings. The values are those of the pair with the highest work of separation less the cost of its two cuts, which is the potential's less what the bare slabs gain in DFT.", "check_against_measurements": {"summary": "The works were compared with published values for 30 pairs. The 6 pairs of solid elements, whose values rest on estimated surface energies, were 0.27 J/m² off (root mean square), but the 24 of a metal on a carbide, nitride or boride, mostly measured as liquid drops and then raised by 28% (the median by which the solid metals' calculated surface energies exceed their liquids' measured surface tensions), were 1.3 J/m² too high on average, and their differences hardly beat predicting none (1.15 against 1.26 J/m²). The work functions of 41 faces, nearly all of elements, were 0.31 eV off, and 0.11 eV too low on average. Works between other compounds, and the distance, are unchecked. About a fifth of the library was added after this comparison: most of its magnets, ordered alloys and semimetals, every crystal of over 24 atoms, and those with Pr, Nd or a noble gas.", "properties": {"work of separation": {"bar": "missed, with an error in a change of 1.18 J/m², against a bar of 0.45 and 1.44 for predicting no change", "least_change_taken_as_resolved": "1.45 J/m²"}, "contact potential": {"bar": "missed, with an error in a change of 0.41 eV, against a bar of 0.30 and 0.82 for predicting no change", "least_change_taken_as_resolved": "0.45 eV"}}}, "warnings": ["Nothing tests how far the two crystals would react in time, or whether this interface could be grown. Other faces, endings or oxygen contents can give very different values."], "caution": "Some of these results are doubtful; see the notes after them.", "substrate": {"formula": "TaN", "space_group": "Fm-3m", "lattice_lengths_A": [4.389, 4.389, 4.389], "face": "(100)", "cells_in_the_ending": 1, "outer_planes_before_relaxing": "TaN, TaN at 2.2 Å", "on_the_relaxed_bare_face": "each element's outermost atom lies at a depth of 0.0 Å for N and 0.4 Å for Ta", "bare_work_function_eV": 3.1}, "film": {"formula": "TiSi2", "space_group": "Fddd", "lattice_lengths_A": [4.777, 8.226, 8.508], "face": "(111)", "cells_in_the_ending": 1, "outer_planes_before_relaxing": "Si, Si at 0.9 Å, Ti at 1.3 Å, Ti at 2.2 Å (the cut goes through a plane of Si₂, and leaves it partly filled, with Si)", "on_the_relaxed_bare_face": "each element's outermost atom lies at a depth of 0.0 Å for Si and 1.0 Å for Ti", "note": "The lattice lengths are the unstrained crystal's, and the bare levels the strained film's.", "bare_work_function_eV": 4.6}, "fit": "4 cells of TiSi₂(111) on 9 of TaN(100), with [1-21] along [011], in 86.7 Å² and 204 atoms; the film is strained by +1.4% and −5.0% in the plane and +0.6% along its normal", "values": {"work_of_separation_J_per_m2": 1.82, "shortest_distance_across_A": 2.03, "contact_potential_eV": 1.5}, "standard_errors": {}, "definitions": {"work_of_separation_J_per_m2": "The energy to part the interface into two relaxed slabs, with the film still strained.", "shortest_distance_across_A": "The shortest distance between an atom of the substrate and one of the film.", "contact_potential_eV": "The film's work function less the substrate's, on the bare faces that join."}, "search": ["the learned potential PET-MAD, with D3's dispersion, relaxed 32 placings, and has a work of separation of 1.97 J/m² for this one", "TaN ends, before relaxing and in one cell of its face, in TaN, TaN at 2.2 Å", "TiSi₂ ends, before relaxing and in one cell of its face, in Si, Si at 0.9 Å, Ti at 1.3 Å, Ti at 2.2 Å (the cut goes through a plane of Si₂, and leaves it partly filled, with Si)"], "other_endings": [], "bonding": "shortest distance across 2.03 Å (Si–N, the film's atom first); contacts within 1.17 times their covalent radii and 0.7 Å of both atoms' shortest: Si–N 2.3 per nm² at 2.03–2.04 Å, Si–Ta 19.6 per nm² at 2.51–3.23 Å, Ti–Ta 6.9 per nm² at 2.84–3.31 Å", "structure": {"cell_A": [[-9.309, 0.0, 0.0], [-3.103, -9.309, 0.0], [0.0, 0.0, 40.96]], "symbols": "Ta N Ta N Ta N Ta N Ta N Ta N Ta N Ta N Ta N Ta N Ta N Ta N Ta N Ta N Ta N Ta N Ta N Ta N Ta N Ta N Ta N Ta N Ta N Ta N Ta N Ta N Ta N Ta N Ta N Ta N Ta N Ta N Ta N Ta N Ta N Ta N Ta N Ta N Ta N Ta N Ta N Ta N Ta N Ta N Ta N Ta N Ta N Ta N Ta N Ta N Ta N Ta N Ta N Ta N Si Si Ti Ti Si Si Si Si Ti Ti Si Si Si Si Ti Ti Si Si Si Si Ti Ti Si Si Si Si Ti Ti Si Si Si Si Ti Ti Si Si Si Si Ti Ti Si Si Si Si Ti Ti Si Si Si Si Ti Ti Si Si Si Si Ti Ti Si Si Si Si Ti Ti Si Si Si Si Ti Ti Si Si Si Si Ti Ti Si Si Si Si Ti Ti Si Si Si Si Ti Ti Si Si Si Si Ti Ti Si Si", "substrate_atoms": 108, "positions_from_the_learned_potential_A": [[-8.04, -4.76, 7.12], [-9.59, -6.31, 6.76], [-9.55, -6.28, 9.04], [-8.0, -4.73, 9.29], [-8.05, -4.74, 11.51], [-9.61, -6.3, 11.3], [-9.51, -6.08, 13.57], [-7.87, -4.6, 13.73], [-8.06, -4.74, 15.93], [-9.57, -6.34, 15.79], [-9.87, -6.29, 18.74], [-8.13, -4.68, 18.05], [-8.04, -1.66, 7.12], [-9.59, -3.2, 6.76], [-9.55, -3.18, 9.04], [-8.0, -1.63, 9.29], [-8.05, -1.64, 11.51], [-9.61, -3.2, 11.3], [-9.6, -3.26, 13.52], [-8.08, -1.68, 13.71], [-8.03, -1.53, 15.91], [-9.54, -3.1, 15.74], [-9.79, -3.23, 18.66], [-8.25, -1.73, 17.97], [-4.93, -4.76, 7.12], [-6.48, -6.31, 6.76], [-6.44, -6.28, 9.04], [-4.89, -4.73, 9.29], [-4.95, -4.74, 11.51], [-6.51, -6.3, 11.3], [-6.45, -6.25, 13.49], [-4.9, -4.65, 13.75], [-4.92, -4.72, 15.98], [-6.47, -6.18, 15.74], [-6.45, -6.28, 18.06], [-5.1, -4.57, 18.08], [-4.93, -1.66, 7.12], [-6.48, -3.2, 6.76], [-6.44, -3.18, 9.04], [-4.89, -1.63, 9.29], [-4.95, -1.64, 11.51], [-6.51, -3.2, 11.3], [-6.38, -3.07, 13.54], [-5.0, -1.41, 13.66], [-4.86, -1.67, 15.81], [-6.49, -3.14, 15.79], [-6.5, -2.92, 18.66], [-4.95, -1.46, 17.91], [-8.04, -7.86, 7.12], [-6.48, -0.1, 6.76], [-6.44, -0.08, 9.04], [-8.0, -7.83, 9.29], [-8.05, -7.85, 11.51], [-6.51, -0.09, 11.3], [-9.73, -9.31, 13.53], [-8.04, -7.8, 13.71], [-7.97, -7.73, 15.95], [-6.34, -0.05, 15.74], [-6.69, -0.0, 17.95], [-8.22, -7.77, 18.02], [-1.83, -4.76, 7.12], [-3.38, -6.31, 6.76], [-3.34, -6.28, 9.04], [-1.79, -4.73, 9.29], [-1.84, -4.74, 11.51], [-3.4, -6.3, 11.3], [-3.49, -6.29, 13.51], [-1.99, -4.7, 13.62], [-1.64, -4.72, 15.74], [-3.32, -6.28, 15.76], [-3.41, -6.21, 18.04], [-1.78, -4.76, 17.83], [-1.83, -1.66, 7.12], [-3.38, -3.2, 6.76], [-3.34, -3.18, 9.04], [-1.79, -1.63, 9.29], [-1.84, -1.64, 11.51], [-3.4, -3.2, 11.3], [-3.42, -2.98, 13.57], [-1.67, -1.55, 13.65], [-1.91, -1.62, 15.82], [-3.31, -3.29, 15.78], [-3.54, -3.05, 17.95], [-1.9, -1.61, 17.91], [-4.93, -7.86, 7.12], [-3.38, -0.1, 6.76], [-3.34, -0.08, 9.04], [-4.89, -7.83, 9.29], [-4.95, -7.85, 11.51], [-3.4, -0.09, 11.3], [-3.34, -0.08, 13.53], [-4.96, -7.86, 13.79], [-4.99, -7.74, 16.05], [-3.37, -0.03, 15.76], [-6.72, -9.23, 18.74], [-5.01, -8.1, 18.09], [-11.14, -7.86, 7.12], [-0.28, -0.1, 6.76], [-0.24, -0.08, 9.04], [-11.1, -7.83, 9.29], [-11.15, -7.85, 11.51], [-0.3, -0.09, 11.3], [-3.26, -9.26, 13.56], [-11.08, -7.59, 13.66], [-11.16, -7.95, 15.8], [-0.37, -0.05, 15.79], [-0.41, -0.28, 18.64], [-11.26, -7.79, 17.92], [-2.7, -5.14, 34.2], [-3.2, -1.5, 33.56], [-8.34, -1.3, 33.2], [-1.51, -3.19, 32.41], [-1.32, -0.66, 31.83], [-3.78, -2.5, 31.04], [-8.95, -2.36, 30.81], [-2.06, -4.15, 29.83], [-1.9, -1.65, 29.49], [-8.26, -1.21, 28.6], [-9.64, -3.35, 28.26], [-1.23, -0.54, 27.31], [-2.5, -2.72, 27.07], [-8.83, -2.24, 26.13], [-10.21, -4.37, 25.78], [-1.82, -1.59, 24.89], [-3.21, -3.74, 24.56], [-9.51, -3.22, 23.62], [-9.25, -0.75, 23.35], [-2.36, -2.57, 22.53], [-2.22, -0.06, 21.89], [-10.04, -4.33, 21.28], [-9.87, -1.78, 20.85], [-2.7, -3.32, 20.29], [-1.14, -0.49, 34.2], [-4.75, -6.15, 33.56], [-9.9, -5.95, 33.2], [-3.07, -7.85, 32.41], [-2.87, -5.31, 31.83], [-5.33, -7.16, 31.04], [-10.5, -7.02, 30.81], [-3.61, -8.81, 29.83], [-3.46, -6.3, 29.49], [-9.81, -5.87, 28.6], [-11.19, -8.0, 28.26], [-2.78, -5.2, 27.31], [-4.05, -7.37, 27.07], [-10.38, -6.89, 26.13], [-11.76, -9.02, 25.78], [-3.4, -6.26, 24.88], [-4.77, -8.4, 24.52], [-11.11, -7.87, 23.58], [-10.79, -5.42, 23.41], [-4.0, -7.25, 22.45], [-3.75, -4.73, 22.14], [-11.7, -8.9, 21.17], [-2.25, -6.33, 20.71], [-4.53, -7.55, 19.96], [-8.13, -7.47, 34.2], [-8.63, -3.83, 33.56], [-4.47, -3.63, 33.2], [-6.95, -5.52, 32.41], [-6.75, -2.98, 31.83], [-9.21, -4.83, 31.04], [-5.07, -4.69, 30.81], [-7.49, -6.48, 29.83], [-7.34, -3.98, 29.49], [-4.38, -3.54, 28.6], [-5.76, -5.68, 28.26], [-6.66, -2.87, 27.31], [-7.93, -5.05, 27.07], [-4.95, -4.56, 26.13], [-6.33, -6.7, 25.78], [-7.26, -3.94, 24.9], [-8.65, -6.09, 24.57], [-5.67, -5.58, 23.59], [-5.38, -3.1, 23.38], [-7.85, -4.94, 22.52], [-7.66, -2.43, 22.03], [-6.45, -6.67, 21.18], [-5.95, -4.18, 20.96], [-7.96, -4.86, 19.95], [-6.58, -2.82, 34.2], [-10.18, -8.48, 33.56], [-6.02, -8.28, 33.2], [-5.39, -0.86, 32.41], [-8.3, -7.64, 31.83], [-7.66, -0.18, 31.04], [-3.52, -0.03, 30.81], [-5.94, -1.83, 29.83], [-8.89, -8.63, 29.49], [-5.93, -8.2, 28.6], [-4.21, -1.02, 28.26], [-8.21, -7.52, 27.31], [-6.38, -0.39, 27.07], [-6.51, -9.22, 26.13], [-4.78, -2.04, 25.78], [-8.81, -8.6, 24.89], [-7.1, -1.44, 24.58], [-4.09, -0.91, 23.56], [-6.95, -7.77, 23.37], [-6.34, -0.29, 22.57], [-9.25, -7.05, 22.04], [-4.65, -2.08, 21.19], [-7.71, -8.86, 21.0], [-6.68, -0.89, 20.28]], "relaxed_positions_A": [[-8.04, -4.76, 7.12], [-9.59, -6.31, 6.76], [-9.55, -6.28, 9.04], [-8.0, -4.73, 9.29], [-8.05, -4.74, 11.51], [-9.61, -6.3, 11.3], [-9.53, -6.18, 13.62], [-7.84, -4.71, 13.66], [-8.07, -4.82, 15.82], [-9.61, -6.4, 15.85], [-9.74, -6.33, 18.84], [-8.08, -4.76, 17.98], [-8.04, -1.66, 7.12], [-9.59, -3.2, 6.76], [-9.55, -3.18, 9.04], [-8.0, -1.63, 9.29], [-8.05, -1.64, 11.51], [-9.61, -3.2, 11.3], [-9.63, -3.38, 13.54], [-8.14, -1.79, 13.69], [-8.02, -1.5, 15.84], [-9.58, -3.18, 15.78], [-9.71, -3.29, 18.53], [-8.26, -1.77, 17.87], [-4.93, -4.76, 7.12], [-6.48, -6.31, 6.76], [-6.44, -6.28, 9.04], [-4.89, -4.73, 9.29], [-4.95, -4.74, 11.51], [-6.51, -6.3, 11.3], [-6.45, -6.4, 13.48], [-4.97, -4.73, 13.69], [-4.95, -4.7, 15.91], [-6.47, -6.26, 15.74], [-6.31, -6.39, 18.05], [-5.01, -4.68, 18.04], [-4.93, -1.66, 7.12], [-6.48, -3.2, 6.76], [-6.44, -3.18, 9.04], [-4.89, -1.63, 9.29], [-4.95, -1.64, 11.51], [-6.51, -3.2, 11.3], [-6.4, -3.08, 13.59], [-4.94, -1.5, 13.72], [-4.81, -1.75, 15.9], [-6.53, -3.17, 15.89], [-6.56, -3.07, 18.52], [-4.94, -1.52, 17.97], [-8.04, -7.86, 7.12], [-6.48, -0.1, 6.76], [-6.44, -0.08, 9.04], [-8.0, -7.83, 9.29], [-8.05, -7.85, 11.51], [-6.51, -0.09, 11.3], [-9.72, -9.43, 13.51], [-8.1, -7.89, 13.66], [-8.03, -7.79, 15.88], [-6.33, -0.1, 15.71], [-6.61, -0.04, 17.94], [-8.09, -7.82, 17.98], [-1.83, -4.76, 7.12], [-3.38, -6.31, 6.76], [-3.34, -6.28, 9.04], [-1.79, -4.73, 9.29], [-1.84, -4.74, 11.51], [-3.4, -6.3, 11.3], [-3.53, -6.37, 13.52], [-2.02, -4.81, 13.64], [-1.64, -4.8, 15.77], [-3.37, -6.27, 15.76], [-3.34, -6.43, 18.01], [-1.73, -4.87, 17.86], [-1.83, -1.66, 7.12], [-3.38, -3.2, 6.76], [-3.34, -3.18, 9.04], [-1.79, -1.63, 9.29], [-1.84, -1.64, 11.51], [-3.4, -3.2, 11.3], [-3.41, -3.12, 13.49], [-1.73, -1.66, 13.66], [-1.99, -1.69, 15.82], [-3.31, -3.38, 15.7], [-3.53, -3.13, 17.92], [-1.84, -1.69, 17.9], [-4.93, -7.86, 7.12], [-3.38, -0.1, 6.76], [-3.34, -0.08, 9.04], [-4.89, -7.83, 9.29], [-4.95, -7.85, 11.51], [-3.4, -0.09, 11.3], [-3.36, -0.1, 13.55], [-4.92, -7.97, 13.79], [-4.93, -7.8, 16.03], [-3.39, -0.06, 15.79], [-6.62, -9.41, 18.83], [-5.03, -8.23, 18.05], [-11.14, -7.86, 7.12], [-0.28, -0.1, 6.76], [-0.24, -0.08, 9.04], [-11.1, -7.83, 9.29], [-11.15, -7.85, 11.51], [-0.3, -0.09, 11.3], [-3.27, -9.37, 13.54], [-11.1, -7.7, 13.69], [-11.2, -8.0, 15.88], [-0.4, -0.14, 15.78], [-0.36, -0.32, 18.59], [-11.19, -7.9, 18.02], [-2.81, -5.16, 34.23], [-3.31, -1.51, 33.58], [-8.45, -1.31, 33.22], [-1.62, -3.21, 32.43], [-1.43, -0.67, 31.85], [-3.89, -2.52, 31.06], [-9.06, -2.38, 30.83], [-2.17, -4.17, 29.85], [-2.01, -1.66, 29.52], [-8.37, -1.23, 28.63], [-9.75, -3.36, 28.28], [-1.34, -0.55, 27.34], [-2.61, -2.73, 27.09], [-8.94, -2.25, 26.15], [-10.32, -4.38, 25.8], [-1.92, -1.61, 24.89], [-3.31, -3.77, 24.59], [-9.62, -3.25, 23.64], [-9.38, -0.78, 23.3], [-2.51, -2.64, 22.61], [-2.35, -0.16, 21.77], [-10.18, -4.31, 21.24], [-9.76, -1.77, 20.75], [-2.63, -2.8, 20.3], [-1.25, -0.5, 34.23], [-4.86, -6.17, 33.58], [-10.01, -5.97, 33.22], [-3.18, -7.86, 32.43], [-2.98, -5.33, 31.85], [-5.44, -7.17, 31.06], [-10.61, -7.03, 30.83], [-3.72, -8.82, 29.85], [-3.57, -6.32, 29.52], [-9.92, -5.88, 28.63], [-11.3, -8.02, 28.28], [-2.89, -5.21, 27.34], [-4.16, -7.39, 27.09], [-10.49, -6.91, 26.15], [-11.87, -9.04, 25.8], [-3.5, -6.29, 24.87], [-4.87, -8.41, 24.51], [-11.21, -7.91, 23.6], [-10.91, -5.44, 23.39], [-4.15, -7.28, 22.41], [-3.81, -4.74, 22.07], [-11.77, -8.85, 21.13], [-2.27, -6.32, 20.71], [-4.65, -7.61, 19.96], [-8.24, -7.49, 34.23], [-8.74, -3.84, 33.58], [-4.58, -3.64, 33.22], [-7.06, -5.53, 32.43], [-6.86, -3.0, 31.85], [-9.32, -4.85, 31.06], [-5.18, -4.7, 30.83], [-7.6, -6.5, 29.85], [-7.45, -3.99, 29.52], [-4.49, -3.56, 28.63], [-5.87, -5.69, 28.28], [-6.77, -2.88, 27.34], [-8.04, -5.06, 27.09], [-5.06, -4.58, 26.15], [-6.44, -6.71, 25.8], [-7.36, -3.97, 24.88], [-8.75, -6.1, 24.58], [-5.75, -5.61, 23.58], [-5.47, -3.13, 23.37], [-7.99, -5.02, 22.51], [-7.75, -2.54, 22.08], [-6.61, -6.74, 21.11], [-5.96, -4.24, 20.83], [-8.01, -4.8, 20.0], [-6.69, -2.83, 34.23], [-10.29, -8.5, 33.58], [-6.13, -8.3, 33.22], [-5.5, -0.88, 32.43], [-8.41, -7.65, 31.85], [-7.77, -0.19, 31.06], [-3.63, -0.05, 30.83], [-6.05, -1.84, 29.85], [-9.0, -8.65, 29.52], [-6.04, -8.21, 28.63], [-4.32, -1.04, 28.28], [-8.32, -7.54, 27.34], [-6.49, -0.41, 27.09], [-6.62, -9.23, 26.15], [-4.89, -2.06, 25.8], [-8.93, -8.62, 24.88], [-7.19, -1.45, 24.57], [-4.2, -0.93, 23.57], [-7.06, -7.81, 23.33], [-6.46, -0.33, 22.49], [-9.37, -7.1, 22.06], [-4.82, -2.1, 21.15], [-8.01, -8.86, 20.85], [-6.99, -1.09, 20.21]], "largest_force_eV_per_A": 0.105}, "notes_on_the_results": {"warnings": ["The joined cell has rearranged, moving an atom of Si in TiSi₂ by 1.4 Å, and another search could end elsewhere."]}, "run_times": ["structure search with the learned potential PET-MAD and D3 (204 atoms): 730 s on 16 vCPUs (Intel Xeon).", "r²SCAN+rVV10 relaxation of a slab in our DFT code, 5 runs (96 to 204 atoms): 112 to 1,183 s each on 16 vCPUs (AMD EPYC, Intel Xeon).", "r²SCAN+rVV10 single point of a slab in our DFT code (204 atoms): 200 s on 60 vCPUs (AMD EPYC).", "r²SCAN+rVV10 single point of a slab in our DFT code, 2 runs (96 to 108 atoms): 64 to 135 s each on 16 vCPUs (AMD EPYC, Intel Xeon)."]}